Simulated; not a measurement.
{"formula": "LaPu2F11", "space_group": "Ibam", "property": "relaxed structure and formation energy", "method": {"name": "r²SCAN+U (U = 1 eV on Pu)", "program": "dft", "known_error": "On 18 oxides and halides of Np and Pu in our tests, each left out of the fit of its elements' energies, it missed measured formation enthalpies by 0.04 eV per atom on average, but, partly against estimated enthalpies, it put some halides 0.05 to 0.27 too low."}, "notes": ["A learned potential took the relaxation's first steps, and DFT finished it. No distortion of lower symmetry was looked for, except any that an order of spins or orbitals brings, so the crystal may be unstable against one.", "The values with spin–orbit coupling rest on a further run, with no atom moved and the spins started along c. All the others leave it out.", "The hull is built from a list of measured and predicted phases of these elements, in the same method. Most of those were relaxed by a learned potential and then loosely by DFT, which in a few left the potential's cell as it was.", "The energies of the metals with a U, and of O₂, F₂ and Cl₂, each have a shift that is fitted to measured formation enthalpies.", "The density takes Pu's mass number as 244.", "A label such as F1 counts that element's sites, in the structure's order.", "The formation energy is relative to double hcp La, Pu's fitted energy and F₂'s fitted energy.", "Our list of phases has no other structure of this formula, so none was compared.", "The moments on plutonium are the spins alone, without the orbital moment, which opposes the spin and is usually as large or larger. The real moments on plutonium, and their order, may be quite different, or they may vanish.", "Plutonium has no stable isotope, so this crystal is radioactive.", "The formation energy isn't corrected for spin–orbit coupling.", "In our tests on NpO₂ and PuO₂, the gap in r²SCAN+U was 0.9 to 1.4 eV too narrow (against the measured gaps in McCleskey et al., J. Appl. Phys. 113, 013515, 2013).", "With spin–orbit coupling a gap in r²SCAN+U is usually too narrow, so it needn't be nearer the real one than the gap without.", "r²SCAN+U can choose the wrong magnetic order, or give one to a crystal that really has none."], "caution": "Some of these results are doubtful; see the notes after them.", "structure": {"cell": {"a": 8.332, "b": 10.65, "c": 11.297}, "sites": [["La", "4a", 0, 0, 0.25], ["Pu", "8j", 0.1422, 0.3193, 0], ["F", "4d", 0.5, 0, 0], ["F", "8j", 0.1313, 0.7149, 0], ["F", "16k", 0.0902, 0.1796, 0.1367], ["F", "16k", 0.2286, 0.0701, 0.3675]], "relaxed_in": "r²SCAN+U (U = 1 eV on Pu)", "before_relaxation": {"source": "a calculated one from the Alexandria database", "space_group": "Ibam", "cell": {"a": 8.488, "b": 10.425, "c": 11.469}, "sites": [["La", "4a", 0, 0, 0.25], ["Pu", "8j", 0.1509, 0.3205, 0], ["F", "4d", 0.5, 0, 0], ["F", "8j", 0.1342, 0.715, 0], ["F", "16k", 0.0872, 0.185, 0.1383], ["F", "16k", 0.2259, 0.0684, 0.3672]]}}, "values": {"formation_energy_eV_per_atom": -4.022, "energy_above_hull_meV_per_atom": 49, "band_gap_eV": 2.42, "gap_is_direct": true, "least_direct_gap_eV": 2.42, "density_g_per_cm3": 5.54, "volume_Å3_per_atom": 17.9, "magnetic_order": "antiferromagnetic", "kind_of_order_is_decided_in_this_method": true, "net_moment_μB_per_formula_unit": 0.0, "band_gap_with_spin_orbit_eV": 2.21, "dimensions_of_bonding": 3, "is_polar": false, "nearest_neighbours_Å": {"Pu–F": 2.19, "La–F": 2.42}, "neighbours": {"La": "8 F (4 at 2.42 and 4 at 2.44 Å) [LaF₈ square antiprism]", "Pu": "7 F (5 at 2.19, 1 at 2.26 and 1 at 2.31 Å)", "F1": "2 Pu at 2.26 Å (180° apart)", "F2": "2 Pu at 2.19 and 2.31 Å (159° apart)", "F3": "1 Pu at 2.19 Å and 1 La at 2.42 Å", "F4": "1 Pu at 2.19 Å and 1 La at 2.44 Å"}, "lowest_mixture_of_other_formulas": [{"formula": "PuF4", "space_group": "C2/c", "share_of_atoms": 0.714, "formation_energy_eV_per_atom": -3.89, "structure_is_from": "the Materials Project"}, {"formula": "LaF3", "space_group": "P-3c1", "share_of_atoms": 0.286, "formation_energy_eV_per_atom": -4.524, "structure_is_from": "the Materials Project"}], "energy_above_that_mixture_meV_per_atom": 49}, "notes_on_the_results": {"notes": ["Through its 8 F, La shares corners with 8 Pu. Through its 7 F, Pu shares corners with 4 La and 3 Pu.", "The relaxed crystal is itself among the listed phases, one from Alexandria.", "Occupations of the f shells' natural orbitals, out of 1 for each spin, with U = 1 eV on Pu: Pu, majority 0.99, 0.98 × 3, 0.11 × 2, 0.05 and minority 0.09 × 2, 0.07, 0.04 × 2, 0.03, 0.02. These 5f orbitals are found without spin–orbit coupling, which would mix them, so the real states are combinations of them.", "The electrons with a U may settle in several states, and this is the lowest that a search found in this cell.", "The band gap is direct, at a point near k = (0.38, 0, 0). The valence bands are as high at Γ, to within 0.01 eV. The conduction bands are as low at the zone-boundary point k = (0.5, 0, 0.5), to within 0.01 eV. Here k is in the reciprocal axes of the conventional cell."]}, "run_times": {"relaxation_and_ground_state": ["The learned potential PET-OMat, first guess at the structure, which DFT may not use (28 atoms): 11 s on 4 vCPUs (AMD EPYC).", "r²SCAN+U single point, 8 runs (28 atoms, spin-polarised): from 53 s (16 k-points, light settings) to 3.6 min (3×3×3 k-mesh) on 4 vCPUs (Intel Xeon), summing to 15 min.", "r²SCAN+U single point, 9 runs (spin-polarised): from 22 s (56 atoms, 12 k-points, light settings) to 3.9 min (28 atoms, 96 k-points) on 16 vCPUs, summing to 13 min.", "r²SCAN+U search for the lowest filling of the orbitals, 2 runs (28 atoms, 2×2×2 k-mesh, spin-polarised, light settings): 30 s to 1.7 min each on 4 vCPUs (Intel Xeon).", "r²SCAN+U relaxation (28 atoms, 3×3×3 k-mesh, spin-polarised, 7 steps): 3.6 min on 16 vCPUs (Intel Xeon).", "r²SCAN+U single point with band energies, 3 runs (28 atoms, spin-polarised): from 51 s (16 k-points, bands at 10 k-points) to 4.6 min (96 k-points, bands at 44 k-points) on 16 vCPUs (Intel Xeon), summing to 7.8 min.", "r²SCAN+U+SOC single point with band energies, 2 runs (28 atoms, 16 k-points): 11 min (bands at 10 k-points) and 46 min (with a search for the band edges over many further k-points) on 16 vCPUs (Intel Xeon).", "Together these used 23 vCPU-hours."]}}